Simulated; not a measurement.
{"formula": "TiRh", "space_group": "P4/mmm", "property": "plasma frequency and Fermi velocity", "method": {"name": "r²SCAN", "program": "The DFT code and BoltzTraP2 26.3.1", "known_error": "In our tests on 28 metals, its plasma frequencies missed the measured ones by 13% in the median and were mostly too high, most of all in the magnets Fe and FeSn, at 1.7 and 2.6 times the measured."}, "notes": ["BoltzTraP2 interpolated the bands from 2023 irreducible k-points. The sums over the Fermi surface are at 300 K, without spin–orbit coupling. The plasma frequency is Drude's, unscreened. All electrons are taken to have one mean free path λ, which isn't calculated. Correlations that make electrons heavier are left out.", "These are the figures of the magnetic order that is given, and can change much with that order.", "The remaining notes are on the crystal's structure and ground state.", "A real form can lie above another if it is made at high pressure or temperature. DFT can also misrank two forms, as r²SCAN puts rutile above anatase, and hcp Co above bcc."], "caution": "Some of these results are doubtful; see the notes after them.", "structure": {"cell": {"a": 2.945, "c": 3.395}, "sites": [["Ti", "1a", 0, 0, 0], ["Rh", "1d", 0.5, 0.5, 0.5]], "relaxed_in": "r²SCAN", "starting_structure": "a calculated one from the Materials Project"}, "values": {"plasma_frequency_eV": 5.29, "rms_fermi_velocity_1e5_m_per_s": 3.71, "resistivity_times_mean_free_path_1e-16_ohm_m2": 7.46, "lowest_plasma_frequency_eV": 4.74, "highest_plasma_frequency_eV": 6.26, "resistivity_times_mean_free_path_along_best_axis_1e-16_ohm_m2": 5.92, "resistivity_times_mean_free_path_along_worst_axis_1e-16_ohm_m2": 8.58}, "ground_state": {"method": "r²SCAN", "program": "dft", "energy_above_hull_meV_per_atom": 24, "magnetic_order": "antiferromagnetic", "kind_of_order_is_decided_in_this_method": false}, "notes_on_the_results": {"notes": ["The plasma frequency is 4.74 eV in the ab plane and 6.26 along c, with a root mean square of 5.29.", "The resistivity times λ is 8.58 × 10⁻¹⁶ Ω m² in the ab plane and 5.92 along c, with a harmonic mean of 7.46.", "A check of the slopes at some points suggests that the interpolation makes the plasma frequency about 5% too low.", "The remaining notes are on the crystal's structure and ground state.", "The crystal lies 24 meV per atom above another structure of this formula, one built by analogy with a form of ZrRh, in space group Cmcm.", "The magnetic order is undecided, since the lowest states are too close to rank with confidence. DFT often gives a metal weak moments that the real one lacks, so this one's may not be real."]}, "run_times": {"this_property": ["r²SCAN single point with band energies (4 atoms, 3,388 k-points, bands at 126 k-points, spin-polarised): 28 s on 4 vCPUs (AMD EPYC).", "r²SCAN single point with band energies, 7 runs (4 atoms, 3,388 k-points, spin-polarised): from 9 s (bands at 320 k-points) to 26 s (bands at 1,012 k-points) on 16 vCPUs, summing to 1.8 min.", "BoltzTraP2, band interpolation and Boltzmann transport, 4 runs (4 atoms): from 14 s (12 bands, 765 irreducible k-points) to 37 s (12 bands, 2,023 irreducible k-points) on 4 vCPUs (AMD EPYC), summing to 82 s.", "Together these used 36 vCPU-minutes."]}}